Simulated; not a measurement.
{"fragment": "CH2N(CH2)CHC(CH2)O", "formula": "C5H7NO", "face": "Cu(111)", "about": "Part of a network of reactions for the thermal atomic layer deposition of Cu on itself. The slab was cut from the crystal at rev-vdW-DF2's lattice (a = 3.608 Å), and is 6.2 Å thick, with its lowest 50% of atoms held. In rev-vdW-DF2's tests of this slab with Cl, CO and an adatom, a finer k-mesh than the energies' moved an energy of adsorption by up to 0.02 eV (1.4%), a wider cell (where the site was the same) by 0.03 eV (2.2%), and more held layers by 0.04 eV (3.0%), where the percentages are of those energies' mean size.", "method": "Plane-wave PAW DFT. rev-vdW-DF2 made the structures and vibrations, from starts that learned potentials proposed, and r²SCAN+rVV10, optB88-vdW and RPBE are single points on those structures. optB88-vdW is close kin to rev-vdW-DF2, so their agreement shows little, and RPBE has no dispersion, so it binds large fragments too weakly. A star marks what is adsorbed. Each fragment is alone in its cell on a clean face, where a film that grows is crowded and rough. Energies are electronic, with no zero-point energy unless they say so. The slab is Cu64, with its lowest 32 atoms held, in a cell of 0.90 nm² by 22.5 Å, with a dipole correction. Its k-mesh is 2×2 shifted for structures and 4×4 shifted for energies, which are extrapolated from a Gaussian smearing of 0.2 eV. Each energy had a search for lower electronic states. rev-vdW-DF2's also tested for a magnet, and the other methods have spin only where it found one. Free molecules and solids were relaxed in rev-vdW-DF2 too, in cells and meshes of their own, and each method has one cutoff for them and the slab. Atoms count as bonded within 1.22 times the sum of their covalent radii plus 0.1 Å, and hollows of different stacking aren't told apart. Wavenumbers are with the slab held still, so by the reduced mass the stretch of a bond to one of its atoms is too low, by up to about half where that atom is much the lighter.", "search": "The learned potential PET-MAD relaxed 112 starts, which were made by docking it at random sites. It then tried 96 changes to the lowest. Another learned potential relaxed 144 more starts. DFT relaxed 4 of the proposed structures.", "known_errors": ["Against 9 binding energies of H, O and small molecules on Ru, Rh and Ir, derived from measurements, the mean absolute error was 0.33 eV (29% of the mean size) in rev-vdW-DF2, 0.49 (43%) in r²SCAN+rVV10, 0.33 (29%) in optB88-vdW and 0.29 (25%) in RPBE. In rev-vdW-DF2, all of them were too strong. RPBE's error is mostly that of NH₃ and two alkanes, which it binds too weakly or not at all. In rev-vdW-DF2, 7 differences between them of over 0.2 eV (0.61 on average) were 25% off, and 100% had the right sign. So rev-vdW-DF2 missed our pass mark (0.2 eV and 25%, with differences under 50% off and 85% right in sign). Trends between faces are barely tested. No measured case had a halogen, a precursor or a large ligand, or was on Mo or a compound.", "A random 75 early fragments were searched again, about three times as hard and from another seed. In rev-vdW-DF2 that found a state over 0.1 eV lower (3% of a mean formation energy) in 6 of them, by at most 0.8 eV. The larger ones among them had had about 50 to 65 starts on PET-MAD, where later ones have 112."], "first_starts_that_became_something_else_on_PET-MAD": {"cyclo[C(O)CH2CH2N(CH2)CH]*": 3, "cyclo[CH(C(CH2)(O))CH2N(CH2)]*": 1, "cyclo[CH2CH2N(CHC(CH2)(O))]*": 1}, "formation_energy_eV": {"reaction": "5 CH4(g) + H2O(g) + NH3(g) → CH2N(CH2)CHC(CH2)O* + 9 H2(g)", "rev-vdW-DF2": 7.01, "r²SCAN+rVV10": 7.38, "optB88-vdW": 6.88, "RPBE": 9.69, "range": "2.81 eV, 36% of their mean size (0.50 eV without RPBE)", "signs": "agree"}, "in_rev-vdW-DF2": {"bonded": "C to 1 Cu (×4); O to 1 Cu", "bonds_to_the_slab_Å": {"C1–Cu(s)": [2.09], "O5–Cu(s)": [2.02], "C6–Cu(s)": [2.22], "C9–Cu(s)": [2.06], "C12–Cu(s)": [2.09]}, "own_bonds_Å": {"C1–C4": 1.44, "C4–O5": 1.3, "C4–C6": 1.46, "C6–N8": 1.38, "N8–C9": 1.44, "N8–C12": 1.4}, "bader_charge_e": -0.74, "bader_charges_e": {"C1": -0.18, "C4": 0.73, "O5": -1.13, "C6": 0.28, "N8": -1.11, "C9": 0.16, "C12": 0.22}, "work_function_eV": {"clean": 5.02, "with_it": 4.33}, "d_band_centre_of_the_bonded_atoms_when_clean_eV": -2.44, "largest_move_of_a_slab_atom_Å": 0.18, "wavenumbers_cm-1": "69 90 93 211 244 263 291 310 334 376 384 488 551 595 621 638 692 716 730 805 828 873 917 980 988 1085 1115 1165 1242 1346 1367 1391 1407 1416 1451 2997 3014 3025 3070 3078 3096 3131", "poses_and_their_eV_above_it_on_the_structures_mesh": [["C to 1 Cu (×4); O to 1 Cu", 0.0], ["C to 1 Cu (×3); O to 1 Cu", 0.24], ["C to 1 Cu (×3); O to 1 Cu", 0.26]], "structure_Å": "C1 0.00 0.00 2.21; H2 0.95 0.38 2.59; H3 -0.88 0.54 2.57; C4 -0.17 -1.43 2.17; O5 -1.35 -1.95 2.03; C6 1.03 -2.26 2.19; H7 1.96 -1.78 2.50; N8 1.06 -3.64 2.31; C9 2.35 -4.26 2.19; H10 2.35 -5.25 2.66; H11 3.14 -3.62 2.60; C12 -0.05 -4.46 2.16; H13 -0.98 -4.01 2.50; H14 0.15 -5.47 2.52; Cu(s) -0.04 0.08 0.13; Cu(s) -1.45 -2.26 0.03; Cu(s) 1.25 -2.13 -0.02; Cu(s) 2.56 -4.46 0.15; Cu(s) -0.17 -4.51 0.07"}, "run_times": ["a search for a fragment's poses with the learned potential PET-MAD (78 atoms): 688 s on 16 vCPUs (AMD EPYC).", "relaxations with a learned potential, and not DFT (78 atoms): 37 s on one shared H100.", "rev-vdW-DF2 relaxation of a slab, 5 runs (64 to 78 atoms): 33 to 342 s each on 16 vCPUs (AMD EPYC, Intel Xeon).", "rev-vdW-DF2 single point on a slab, with a search for lower electronic states, 3 runs (64 to 78 atoms): 61 to 1,221 s each on 16 vCPUs (AMD EPYC, Intel Xeon).", "r²SCAN+rVV10 single point on a slab, with a search for lower electronic states, 2 runs (64 to 78 atoms): 156 to 226 s each on 16 vCPUs (AMD EPYC, Intel Xeon).", "optB88-vdW single point on a slab, with a search for lower electronic states, 2 runs (64 to 78 atoms): 51 to 193 s each on 16 vCPUs (AMD EPYC, Intel Xeon).", "RPBE single point on a slab, with a search for lower electronic states, 2 runs (64 to 78 atoms): 42 to 132 s each on 16 vCPUs (AMD EPYC, Intel Xeon).", "rev-vdW-DF2 force constants of an adsorbate by finite differences in the DFT code, 3 runs (78 atoms): 382 to 1,219 s each on 16 vCPUs (AMD EPYC, Intel Xeon)."]}